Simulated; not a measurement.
{"formula": "CaHfTeO6", "space_group": "P-31c", "property": "electric field gradients and quadrupole couplings", "method": {"name": "r²SCAN", "program": "dft", "known_error": "In our tests on 74 crystals, 83 quadrupole couplings of various elements lay typically 10% from the measured ones, and within 25% four times in five, though small ones can be far off."}, "notes": ["The gradients are for atoms at rest. Vzz is the tensor's principal value of largest size. A coupling is the size of eQVzz/h, for the isotope's tabulated quadrupole moment Q (Stone, IAEA, INDC(NDS)-0833, 2021).", "Spin–orbit coupling is left out, which can move the gradients at and beside Hf and Te. In our tests it moved some heavy elements' by next to nothing, and Bi's in Bi₂Se₃ by over half.", "The remaining notes are on the crystal's structure and ground state.", "The gap in r²SCAN is typically 20 to 30% too narrow, by our tests."], "structure": {"cell": {"a": 5.349, "c": 9.855}, "sites": [["Ca", "2b", 0, 0, 0], ["Hf", "2c", "1/3", "2/3", 0.25], ["Te", "2d", "2/3", "1/3", 0.25], ["O", "12i", 0.0223, 0.3794, 0.641]], "relaxed_in": "r²SCAN", "starting_structure": "a calculated one from the Alexandria database"}, "values": {"sites": {"Ca": {"Vzz_1e21_V_per_m2": -0.063, "asymmetry": 0.0, "isotope": "43Ca", "quadrupole_coupling_size_MHz": 0.062, "highest_NQR_line_MHz": 0.013}, "Hf": {"Vzz_1e21_V_per_m2": 21.9, "asymmetry": 0.0, "isotope": "177Hf", "quadrupole_coupling_size_MHz": 1784, "highest_NQR_line_MHz": 382}, "Te": {"Vzz_1e21_V_per_m2": 1.64, "asymmetry": 0.0}, "O": {"Vzz_1e21_V_per_m2": 10.1, "asymmetry": 0.23, "Vzz_axis": "towards a neighbouring Te", "isotope": "17O", "quadrupole_coupling_size_MHz": 6.23, "highest_NQR_line_MHz": 1.85}}}, "ground_state": {"method": "r²SCAN", "program": "dft", "energy_above_hull_meV_per_atom": 27, "magnetic_order": "none"}, "notes_on_the_results": {"notes": ["By Löwdin's projections, O's p orbital along the axis of Vzz holds 1.52 electrons, and the two across it 1.77 each on average. These counts move charge from anions to cations, so they compare only between sites with like neighbours, and to about 0.03 electron. In our tests such counts followed large changes of a gradient, but not always those of about 10%."]}, "run_times": {"this_property": ["r²SCAN single point with electric field gradients (18 atoms, 196 k-points): 14 s on 4 vCPUs (AMD EPYC).", "r²SCAN single point (18 atoms, 196 k-points): 23 s on 4 vCPUs (AMD EPYC).", "Together these used 2.5 vCPU-minutes."]}}